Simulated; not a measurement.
{"formula": "Pd8Bi", "space_group": "I4/mmm", "property": "optical response and colour of a metal", "method": {"name": "r²SCAN", "program": "dft", "known_error": "In our tests on 21 metals, its reflectance near 633 nm missed the measured one by 4 percentage points in the median, but by 19 to 28 in copper, TiN and AuAl₂, and in an earlier test by 38 in VN."}, "notes": ["The spectrum is that of independent particles, without local fields or spin–orbit coupling. The free electrons' damping isn't calculated, but taken as 0.1 eV. The transitions between bands are smeared by 0.1 eV, and their lifetimes, which would smooth peaks and dips, are left out.", "A reflectance is a flat surface's at normal incidence, and the colour is that of its mirror reflection in daylight. They and ε are means over polarisations. The film is free-standing and has that mean ε, and the sunlight is AM1.5G. The sphere is far smaller than the wavelength, and a value for a range is a mean over photon energy.", "The lowest plasmon is taken as the first energy at which ε₁ rises through zero with an ε₂ under 2, or under 5 if that zero is sharp."], "values": {"unscreened_plasma_energy_of_free_electrons_eV": 4.55, "least_unscreened_plasma_energy_over_polarisations_eV": 4.49, "polarisation_of_plasmon_and_onset": "none, as they are those of the mean ε", "lowest_plasmon_eV": null, "interband_onset_eV": null, "reflectance_percent": {"450 nm": 60, "550 nm": 65, "633 nm": 68, "650 nm": 69}, "permittivity_at_633_nm": {"ε1": -13, "ε2": 20}, "interband_ε2": {"0.5 eV": 114, "0.75 eV": 80, "1 eV": 53, "1.25 eV": 35, "1.5 eV": 29, "2 eV": 19, "3 eV": 10, "5 eV": 5.2}, "plasmonic_quality_−ε1/ε2_at_633_nm": 0.65, "colour_CIELAB": {"L*": 84, "a*": 0, "b*": 4, "C*": 4}, "sunlight_absorbed_by_an_opaque_piece_percent": 31, "daylight_through_a_10_nm_film_percent": 23, "width_of_hyperbolic_range_eV": 0.0, "absorption_of_a_small_sphere_in_water_um2_per_um3": {"400 to 700 nm": 17, "700 to 1350 nm": 3.6}, "mean_interband_ε2_from_800_to_2500_nm": 58}, "structure": {"cell": {"a": 8.394, "c": 4.048}, "sites": [["Pd", "8h", 0.33, 0.33, 0], ["Pd", "8i", 0.3369, 0, 0], ["Bi", "2a", 0, 0, 0]], "relaxed_in": "r²SCAN", "starting_structure": "a calculated one from the Alexandria database"}, "ground_state": {"method": "r²SCAN", "program": "dft", "energy_above_hull_meV_per_atom": 4, "magnetic_order": "none"}, "notes_on_the_results": {"notes": ["The free electrons' plasma energy is 4.55 eV (4.5 across c and 4.7 along c). The mean ε₁ first rises through zero at 7.36 eV, but with an ε₂ of 2.9 that is too damped to count as a plasmon. With such a loss a zero counts only if its width is under a fifth of its energy, and this one's width is more than that energy. The mean ε has no plasmon up to 24 eV.", "The mean ε₂ of the transitions between bands is already over 1 at 0.3 eV, the lowest energy that is looked at, so no onset is given.", "The absorption of a small sphere of it in water has no strong, clear peak between 0.5 and 5 eV, but rises to 89 μm² per μm³ by 5 eV. The sphere's plasmon needs ε₁ near −3.5 and a small ε₂.", "From 7.06 eV to 7.37 eV, ε₁ is negative for one polarisation and positive for another. But to count as hyperbolic it has to be larger in size than ε₂ in both, and no such range is 0.05 eV wide. Within that stretch it comes nearest at 7.20 eV, where ε is −0.17 + 2.9i across c and 0.07 + 3.1i along c."]}, "run_times": {"this_property": ["r²SCAN single point with independent-particle optics (9 atoms, 648 k-points, 166 bands, k·p interpolation between the k-points): 2.8 min on 4 vCPUs (AMD EPYC)."]}}